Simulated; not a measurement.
{"formula": "RbCrS2", "space_group": "R-3m", "property": "refractive index and optical absorption", "method": {"name": "r²SCAN by independent particles, moved to HSE06's gap, without excitons, local fields, phonons or spin–orbit coupling", "program": "dft", "known_error": "We have no test on magnets, and in our tests on 54 other crystals with direct gaps over 1.2 eV, it missed the refractive index measured below the gap by 3% on average."}, "notes": ["In a magnet one shift for all transitions is crude, and those within an ion's own shell, which colour many such crystals, are missing.", "HSE06 can open a false gap in a magnetic chalcogenide, pnictide or intermetallic compound of V, Cr, Fe, Co or Ni that is really a metal, or make a real gap far too wide: in one of our tests three times the measured one.", "The onsets share the error of HSE06's gap. In our tests on 44 magnetic insulators of 3d metals, HSE06 missed the measured gap, mostly an edge of absorption, by 0.7 eV on average, and was usually too wide.", "Coordinates of k are in the reciprocal axes of the conventional cell.", "The remaining notes are on the crystal's structure and ground state.", "r²SCAN can choose the wrong magnetic order, or give one to a crystal that really has none."], "caution": "Some of these results are doubtful; see the notes after them.", "values": {"refractive_index_at_long_wavelengths": 2.45, "electronic_permittivity": 6.0, "refractive_index_at_589_nm": 2.66, "refractive_index_at_589_nm_by_polarisation": {"across c": 2.77, "along c": 2.45}, "birefringence_at_long_wavelengths": 0.221, "birefringence_at_589_nm": 0.315, "abbe_number": null, "onset_of_direct_absorption_at_1_per_μm_eV": 2.83, "onset_above_band_gap_eV": 0.36, "onset_of_direct_absorption_at_10_per_μm_eV": 2.99, "direct_absorption_at_589_nm_per_μm": 0, "efficiency_of_an_ideal_solar_cell_0.5_μm_thick_by_direct_absorption_percent": 5.8}, "structure": {"cell": {"a": 3.675, "c": 22.179}, "sites": [["Rb", "3a", 0, 0, 0], ["Cr", "3b", 0, 0, 0.5], ["S", "6c", 0, 0, 0.2231]], "relaxed_in": "r²SCAN", "starting_structure": "a calculated one from the Alexandria database"}, "ground_state": {"method": "r²SCAN", "program": "dft", "energy_above_hull_meV_per_atom": 0, "magnetic_order": "ferromagnetic", "kind_of_order_is_decided_in_this_method": false}, "notes_on_the_results": {"notes": ["Every transition is moved up by 0.87 eV, which makes the least direct gap 2.79 eV, as in HSE06. The band gap in HSE06 is 2.47 eV, and without phonons nothing is absorbed between the two.", "The transition across r²SCAN's least direct gap, at a point near k = (0.22, 0, 0.9), is weak: its Kane energy 2|p|²/m is 0.28 eV, as a mean over polarisations (0.00 across c and 0.85 along c). The first transition at that point whose mean Kane energy is 1 eV or more lies 0.37 eV higher.", "Some polarisation reaches 1 per μm at 2.79 eV, and at 2.87 eV all of them do, a spread of 0.08 eV. By axis, it is first reached at 2.87 eV across c and 2.79 eV along c.", "Up to 10 eV, the mean ε₂, smoothed by 0.1 eV, has 5 peaks, of which the lowest in energy and the most prominent are 7.0 at 3.6 eV, 8.1 at 5.3 eV, 5.1 at 6.8 eV and 4.1 at 7.8 eV.", "The mean index rises by 0.2363 from 656 to 486 nm, for an Abbe number of 7.1, which doesn't count, since with phonons the crystal would absorb some of that light across its indirect gap.", "Sunlight (AM1.5G) offers 6.6 mA/cm² above the band gap of 2.47 eV, of which a film 500 nm thick on a mirror, with no reflection at its front, absorbs 2.9 by direct transitions. With only the radiative loss of a perfect absorber with that gap, a film's efficiency would be 5.8%. With so indirect a gap a real film also absorbs with a phonon's help, as silicon does, and could be far more efficient.", "The remaining notes are on the crystal's structure and ground state.", "The magnetic order is undecided, since the lowest states are too close to rank with confidence.", "The gap depends on the order: in r²SCAN and on the same k-points, another state, with opposed spins and no net moment, has a gap that is 0.14 eV wider.", "Without a U, the gap in r²SCAN of a compound with moments on an open d shell can be several times too narrow."]}, "run_times": {"this_property": ["HSE06 single point with band energies (4 atoms, 100 k-points, bands at 5 k-points, spin-polarised): 22 s on 16 vCPUs (Intel Xeon).", "r²SCAN single point with independent-particle optics (4 atoms, 400 k-points, 42 bands, k·p interpolation between the k-points, spin-polarised): 26 s on 4 vCPUs (Intel Xeon).", "r²SCAN single point with independent-particle optics (4 atoms, 400 k-points, 1 k-point for the optics, 13 empty bands, spin-polarised): 16 s on 4 vCPUs (Intel Xeon).", "Together these used 8.7 vCPU-minutes."]}}